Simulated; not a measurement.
{"formula": "LaCrFeP2", "space_group": "I-4m2", "property": "magnetic ground state among collinear orders", "method": {"name": "r²SCAN", "program": "dft", "known_error": "On metals of V to Ni other than oxides and halides in our tests, it told rightly whether a magnet has a net moment or is an antiferromagnet in 82 of 96, made strong magnets' net moments 14% too large on average, and gave moments to 13 of 22 that have no magnetic order. Its competing phases and elements may have used any of our builds. Put on one zero, their energies agreed within 0.13 meV per atom in nine of ten, but about one magnetic run in fifty ended in another state."}, "notes": ["The moments are spins alone, and a site's is that within a sphere whose radius is about 0.4 of its atom's shortest bond.", "Moments that are too large can reverse the polarisation's sign, as they do in iron.", "r²SCAN puts the magnetic metals Cr, Fe and Co too low in energy beside many of their compounds, so one that has been made can seem unstable, most of all where that element is among its competing phases.", "In our tests r²SCAN made most magnetic metals' net moments too large, a few by over half. A weak moment can be several times too large, and even a large one may not be real."], "caution": "Some of these results are doubtful; see the notes after them.", "values": {"magnetic_order": "ferromagnetic", "kind_of_order_is_decided_in_this_method": true, "net_moment_μB_per_formula_unit": 3.7, "magnetisation_T": 0.51, "site_moments_μB": {"Cr": 1.88, "Fe": 1.73, "P": -0.07}, "spin_polarisation_at_fermi_level_percent": -3, "list_of_orders": [{"order": "parallel spins", "energy_meV_per_magnetic_atom": 0}, {"order": "spins opposed in none of the Cr–Fe pairs at 2.65 Å and half at 6.01 Å", "energy_meV_per_magnetic_atom": 14.8}, {"order": "spins opposed in none of the Cr–Fe pairs at 2.65 Å and all at 6.01 Å", "energy_meV_per_magnetic_atom": 25}, {"order": "spins opposed in half of the Cr–Fe pairs at 2.65 Å and half at 6.01 Å (2.1 μB on Fe)", "energy_meV_per_magnetic_atom": 79}, {"order": "spins opposed in all of the Cr–Fe pairs at 2.65 Å and none at 6.01 Å (2.4 μB on Cr and 2.3 μB on Fe)", "energy_meV_per_magnetic_atom": 101}, {"order": "Cr opposed to Fe (spins opposed in all of the Cr–Fe pairs at 2.65 Å and all at 6.01 Å) (2.5 μB on Cr and 2.1 μB on Fe)", "energy_meV_per_magnetic_atom": 122}]}, "structure": {"cell": {"a": 3.752, "c": 12.025}, "sites": [["La", "2a", 0, 0, 0], ["Cr", "2c", 0, 0.5, 0.25], ["Fe", "2d", 0, 0.5, 0.75], ["P", "4e", 0, 0, 0.3602]], "relaxed_in": "r²SCAN", "starting_structure": "a calculated one from the Alexandria database"}, "ground_state": {"method": "r²SCAN", "program": "dft", "energy_above_hull_meV_per_atom": 125}, "notes_on_the_results": {"notes": ["By their coarse meshes of k-points, the list's energies can be several meV off.", "The polarisation is averaged over about 0.1 eV, and is negative since it favours the minority spin.", "This is the lowest state found from 16 collinear starts. The list's distances and energies, per Cr or Fe atom, are from rougher runs with fewer k-points, on the structure relaxed from parallel spins. With the two compared states relaxed and with the full k-points, the best other state of short period (spins opposed in none of the pairs at 2.65 Å and all at 6.01 Å) lies 22 meV per Cr or Fe atom higher. An order that turns over less often, as with two layers up and two down, or unevenly, as with one spin in four, lies closer to parallel spins, at +14.6 meV per Cr or Fe atom with the full k-points, but isn't counted as the best other state. The list leaves out further states, from +129 up."]}}